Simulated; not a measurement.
{"material": "amorphous SiO₂/largely crystalline HfO₂ with an oxide layer of 75% Al and 25% Nb", "family": "dipole layers between amorphous silica and largely crystalline hafnia", "design": {"dopant": "Nb", "codopant": "Al", "share": 75}, "added_cations_1e14_per_cm2": {"Al": 5.44, "Nb": 1.81}, "method": "Learned potentials made this structure. NEP89 quenched the two films, and PET-MAD relaxed them, and then, with every mass set to 25 u, melted the middle of the stack at 5000 K, held it at 3200 K for 4.5 ps, cooled it to 1400 K in 9 ps and then to 100 K, and relaxed it. r²SCAN at 500 eV (PAW, Γ point, dipole correction) then relaxed it for up to 12 steps, towards 0.12 eV/Å. Atoms tagged 0 stayed where the potentials put them, and those tagged 2 moved as one body. The undoped stacks' and crystalline oxides' values were calculated beforehand in the DFT code, with the same PAW files. A threshold shift is the vacuum step of a blank, which is the same stack with a layer of HfO₂, less this stack's.", "check_against_measurements": "This method missed its check: for six elements, differences between mean shifts were 0.32 V off, where 0.25 was allowed and predicting no change gives 0.44. That supports a large change's direction, and not its size. The other quantities are unchecked. Measured with Al alone, in other stacks: +40 mV for each 10¹⁴/cm² (Suarez-Segovia et al., IEEE Electron Device Letters), and +0.12 V for 0.56 nm of its oxide (Zheng et al., IEEE Transactions on Electron Devices, 2022). No measured shift was compared for Nb.", "limits": "There is no silicon channel, gate metal or fixed charge, and the layer was put at the interface by hand. The potentials have no explicit long-range electrostatics. PET-MAD's energies favour large dipoles more than r²SCAN's do, so it probably exaggerates differences between layers. The slab's free faces can set its gap. The melt's height is fixed by an assumed volume for each oxide, which the added thickness mostly repeats.", "note": "This is one small glass. Its step scatters from glass to glass by 0.6 to 1.2 V, depending on the layer, so only the mean of many is a prediction. A state's shares are as the DFT code divides it among the atoms, and another division would give other shares.", "zero_of_the_shifts": "The blank only adds HfO₂ to HfO₂, which should shift nothing, yet its vacuum step lies 0.26 ± 0.05 V from that of the stack with no layer, for an unknown cause. So the zero of these shifts is unsure by about that much, and those from the blank were mostly more negative than the measured ones.", "threshold_shift_of_all_cells_V": {"mean": 0.291, "standard_error": 0.074, "cells": 128, "mean_from_the_stack_with_no_layer": 0.556}, "r2SCAN": {"vacuum_step_hafnia_less_silica_eV": -2.354, "slab_gap_eV": 3.377, "highest_filled_state_shares": {"O": 0.94, "Si": 0.02, "Hf": 0.0, "Al": 0.03, "Nb": 0.0}, "lowest_empty_state_shares": {"O": 0.4, "Si": 0.0, "Hf": 0.6, "Al": 0.0, "Nb": 0.0}, "threshold_shift_V": 0.795, "largest_force_left_eV_per_angstrom": 0.08, "dopants": {"Al": {"effective_coordination_number": 4.0, "oxygen_bond_angstrom": 1.776, "share_of_its_oxygens_on_Si": 0.33, "share_of_its_oxygens_on_Hf": 0.52}, "Nb": {"effective_coordination_number": 4.02, "oxygen_bond_angstrom": 1.862, "share_of_its_oxygens_on_Si": 0.25, "share_of_its_oxygens_on_Hf": 0.38}}, "Si_O_Si_bridges": 43, "oxygens_on_one_Si": 10, "O_O_bonds": 0}, "structure_from_the_learned_potentials": {"cell_angstrom": [10.5, 10.5, 29.0], "elements": "O O Si O O O O Si Si O O Si O O O Si O O Si Si Si O O Si O O O Si O O Si Si O O O O O Si Si O O O Si Si O O Si O O Si O O O O O O O O O Si O Si Si O O O O Si Si O O Si O Hf O Hf O Hf Hf O O Hf Hf O O O O Hf O O O O O O O Hf O Hf O Hf O Hf O O Hf O O Hf O O O Hf O Hf O O O O O Hf O O O Hf O O O O Hf Hf O Hf Hf Hf O O O Hf O O O O O Hf O Al O Nb Al O Nb Al O O O Al O O O O O O Al O Al O", "tags": "0111010001010011100100100000110011000100101011101110101000011010111101111122111211212222112221121111121221112222222211111211121212211212222112221111111111111111111111", "positions_angstrom": [[2.293, 9.936, 7.275], [8.031, 0.467, 10.079], [3.775, 6.975, 16.369], [1.029, 5.834, 12.549], [10.026, 10.475, 7.48], [9.199, 6.835, 12.792], [7.614, 9.796, 6.171], [3.198, 8.731, 6.68], [0.568, 2.601, 8.748], [4.797, 3.752, 13.124], [9.346, 1.275, 5.383], [4.673, 9.262, 11.259], [1.461, 1.271, 8.756], [9.196, 4.045, 5.515], [6.388, 2.843, 11.391], [6.036, 6.554, 9.946], [2.591, 5.936, 16.262], [6.15, 9.936, 8.327], [1.002, 10.329, 8.174], [7.674, 3.099, 12.356], [3.392, 6.002, 7.557], [3.493, 7.612, 7.833], [7.991, 4.674, 12.291], [0.441, 7.893, 5.88], [5.853, 1.203, 6.365], [0.282, 7.858, 7.522], [1.754, 5.787, 7.623], [6.083, 5.442, 6.822], [7.484, 6.73, 10.693], [5.481, 0.066, 10.687], [0.398, 6.431, 8.332], [9.341, 2.633, 6.304], [5.423, 5.268, 10.791], [3.731, 3.36, 10.76], [2.081, 8.043, 5.608], [0.166, 2.857, 7.206], [4.703, 9.292, 6.199], [2.914, 4.393, 9.819], [6.062, 10.117, 6.71], [10.09, 9.16, 5.299], [2.65, 5.829, 10.565], [6.029, 2.026, 8.826], [0.041, 6.55, 13.634], [9.2, 10.286, 6.075], [1.026, 9.303, 9.396], [1.48, 3.764, 9.402], [1.441, 9.582, 10.917], [9.614, 5.577, 7.736], [0.163, 0.175, 11.303], [5.09, 3.843, 11.512], [9.828, 2.288, 9.721], [6.267, 6.156, 8.265], [0.419, 8.118, 14.052], [4.55, 5.86, 6.356], [3.066, 9.796, 11.098], [10.116, 6.56, 5.368], [7.469, 5.895, 6.049], [5.995, 3.833, 6.826], [8.076, 2.392, 7.284], [6.463, 0.547, 9.516], [5.082, 9.102, 12.809], [9.087, 5.544, 6.16], [9.368, 1.144, 10.779], [3.85, 4.76, 8.526], [1.307, 8.122, 11.596], [0.072, 5.644, 14.941], [5.11, 7.896, 10.339], [1.336, 6.571, 11.15], [6.465, 2.39, 7.308], [8.853, 2.028, 12.05], [0.275, 6.462, 9.915], [7.759, 6.312, 12.279], [7.368, 7.033, 17.63], [8.031, 0.666, 19.623], [4.562, 0.521, 21.692], [8.054, 1.783, 23.27], [0.696, 1.965, 17.685], [0.936, 5.85, 19.484], [2.808, 2.331, 17.225], [6.3, 2.934, 23.699], [2.928, 0.483, 16.64], [6.293, 8.643, 18.249], [9.8, 4.368, 22.168], [4.766, 0.943, 14.755], [4.562, 5.771, 21.686], [9.807, 0.492, 23.645], [1.051, 0.526, 21.687], [4.556, 7.03, 23.268], [2.881, 9.828, 19.941], [8.025, 9.327, 13.99], [9.81, 8.184, 23.697], [8.058, 8.499, 21.884], [4.559, 8.498, 21.879], [8.073, 1.972, 18.109], [6.269, 4.562, 20.067], [4.555, 1.783, 23.27], [6.319, 1.851, 19.905], [4.682, 5.827, 19.479], [9.584, 7.053, 19.504], [6.406, 3.194, 18.298], [4.108, 7.322, 18.058], [1.052, 1.784, 23.269], [9.808, 1.921, 19.886], [1.051, 3.25, 21.878], [1.054, 7.034, 23.264], [4.712, 9.958, 17.925], [10.396, 0.565, 15.038], [9.665, 3.302, 18.335], [6.311, 0.493, 23.642], [4.554, 3.245, 21.876], [2.804, 5.741, 23.63], [9.807, 9.62, 22.171], [8.05, 5.776, 21.687], [2.803, 4.364, 22.165], [8.052, 3.249, 21.88], [1.046, 5.774, 21.684], [5.131, 6.594, 15.658], [2.805, 5.077, 19.864], [6.242, 9.852, 20.003], [9.896, 8.646, 18.337], [1.37, 7.585, 18.537], [2.804, 8.181, 23.696], [2.679, 1.845, 19.371], [4.577, 0.805, 19.584], [9.41, 3.104, 16.135], [6.305, 5.741, 23.644], [9.83, 4.585, 20.027], [6.304, 8.183, 23.701], [2.683, 9.089, 18.023], [6.31, 9.616, 22.173], [8.062, 0.526, 21.689], [0.952, 0.833, 19.594], [7.882, 5.979, 19.509], [6.303, 4.368, 22.17], [6.187, 7.204, 19.786], [9.802, 2.935, 23.697], [2.804, 0.492, 23.638], [8.056, 7.031, 23.272], [2.803, 2.932, 23.696], [4.667, 2.213, 18.076], [9.813, 9.86, 20.051], [1.057, 8.5, 21.874], [9.801, 5.742, 23.64], [2.808, 9.616, 22.171], [0.888, 9.996, 18.049], [1.19, 4.931, 16.035], [7.288, 2.797, 13.918], [9.681, 9.344, 14.749], [6.322, 8.554, 13.967], [0.622, 4.784, 17.778], [5.21, 2.714, 14.719], [4.435, 10.07, 15.912], [1.543, 3.195, 15.694], [8.038, 9.639, 18.223], [3.98, 3.349, 15.864], [7.937, 3.608, 15.385], [7.588, 5.254, 15.388], [6.679, 6.986, 13.236], [5.908, 9.114, 15.686], [9.592, 8.517, 16.379], [3.275, 8.538, 16.063], [5.454, 5.021, 17.78], [0.235, 2.029, 15.888], [6.514, 2.901, 16.221], [6.508, 5.918, 16.499], [8.055, 4.537, 18.138]]}, "structure_after_r2SCAN": {"cell_angstrom": [10.5, 10.5, 29.0], "elements": "O O Si O O O O Si Si O O Si O O O Si O O Si Si Si O O Si O O O Si O O Si Si O O O O O Si Si O O O Si Si O O Si O O Si O O O O O O O O O Si O Si Si O O O O Si Si O O Si O Hf O Hf O Hf Hf O O Hf Hf O O O O Hf O O O O O O O Hf O Hf O Hf O Hf O O Hf O O Hf O O O Hf O Hf O O O O O Hf O O O Hf O O O O Hf Hf O Hf Hf Hf O O O Hf O O O O O Hf O Al O Nb Al O Nb Al O O O Al O O O O O O Al O Al O", "tags": "0111010001010011100100100000110011000100101011101110101000011010111101111122111211212222112221121111121221112222222211111211121212211212222112221111111111111111111111", "positions_angstrom": [[2.293, 9.936, 7.275], [7.999, 0.472, 10.091], [3.327, 6.906, 16.122], [0.852, 5.831, 12.527], [10.026, 10.475, 7.48], [9.0, 6.935, 12.722], [7.614, 9.796, 6.171], [3.198, 8.731, 6.68], [0.568, 2.601, 8.748], [4.658, 3.721, 12.989], [9.346, 1.275, 5.383], [4.57, 9.254, 11.19], [1.461, 1.271, 8.756], [9.196, 4.045, 5.515], [6.345, 2.853, 11.274], [5.964, 6.558, 9.905], [2.165, 5.844, 16.044], [6.15, 9.936, 8.327], [1.002, 10.329, 8.174], [7.579, 3.079, 12.299], [3.392, 6.002, 7.557], [3.493, 7.612, 7.833], [7.895, 4.663, 12.311], [0.441, 7.893, 5.88], [5.853, 1.203, 6.365], [0.282, 7.858, 7.522], [1.754, 5.787, 7.623], [6.083, 5.442, 6.822], [7.391, 6.724, 10.672], [5.46, 0.039, 10.691], [0.398, 6.431, 8.332], [9.341, 2.633, 6.304], [5.348, 5.265, 10.74], [3.695, 3.294, 10.646], [2.081, 8.043, 5.608], [0.166, 2.857, 7.206], [4.703, 9.292, 6.199], [2.876, 4.389, 9.792], [6.062, 10.117, 6.71], [10.09, 9.16, 5.299], [2.611, 5.78, 10.622], [6.029, 2.026, 8.826], [-0.178, 6.557, 13.556], [9.2, 10.286, 6.075], [0.962, 9.303, 9.394], [1.438, 3.792, 9.385], [1.384, 9.58, 10.906], [9.614, 5.577, 7.736], [0.106, 0.156, 11.326], [5.031, 3.817, 11.399], [9.83, 2.273, 9.721], [6.267, 6.156, 8.265], [0.24, 8.096, 14.006], [4.55, 5.86, 6.356], [3.0, 9.848, 11.01], [10.116, 6.56, 5.368], [7.469, 5.895, 6.049], [5.995, 3.833, 6.826], [8.076, 2.392, 7.284], [6.439, 0.544, 9.517], [4.838, 9.031, 12.759], [9.087, 5.544, 6.16], [9.336, 1.149, 10.776], [3.85, 4.76, 8.526], [1.324, 8.113, 11.595], [-0.349, 5.605, 14.814], [5.025, 7.893, 10.278], [1.295, 6.558, 11.16], [6.465, 2.39, 7.308], [8.811, 2.06, 12.03], [0.26, 6.473, 9.911], [7.592, 6.293, 12.251], [6.896, 6.955, 17.389], [7.544, 0.599, 19.391], [4.056, 0.477, 21.454], [7.548, 1.739, 23.033], [0.253, 1.899, 17.482], [0.445, 5.8, 19.257], [2.373, 2.24, 16.971], [5.794, 2.89, 23.462], [2.471, 0.409, 16.37], [5.842, 8.599, 17.926], [9.294, 4.324, 21.931], [4.481, 0.8, 14.573], [4.056, 5.727, 21.449], [9.301, 0.448, 23.407], [0.545, 0.482, 21.45], [4.05, 6.986, 23.03], [2.376, 9.752, 19.7], [7.656, 9.313, 13.873], [9.304, 8.14, 23.46], [7.552, 8.455, 21.647], [4.053, 8.454, 21.642], [7.592, 1.916, 17.909], [5.76, 4.51, 19.836], [4.049, 1.739, 23.033], [5.835, 1.797, 19.708], [4.192, 5.791, 19.233], [9.091, 6.99, 19.269], [5.929, 3.135, 18.115], [3.621, 7.254, 17.806], [0.546, 1.74, 23.032], [9.339, 1.855, 19.674], [0.545, 3.206, 21.64], [0.548, 6.99, 23.027], [4.21, 9.891, 17.705], [9.998, 0.495, 14.87], [9.201, 3.237, 18.142], [5.805, 0.449, 23.405], [4.048, 3.201, 21.638], [2.298, 5.697, 23.392], [9.301, 9.576, 21.934], [7.544, 5.732, 21.45], [2.297, 4.32, 21.928], [7.546, 3.205, 21.642], [0.54, 5.73, 21.447], [4.684, 6.533, 15.406], [2.313, 5.037, 19.655], [5.756, 9.797, 19.752], [9.428, 8.582, 18.11], [0.885, 7.518, 18.294], [2.298, 8.137, 23.458], [2.222, 1.762, 19.138], [4.109, 0.731, 19.351], [8.992, 3.053, 15.985], [5.799, 5.697, 23.406], [9.348, 4.533, 19.808], [5.798, 8.139, 23.464], [2.198, 9.024, 17.769], [5.804, 9.572, 21.936], [7.556, 0.482, 21.452], [0.483, 0.763, 19.347], [7.381, 5.935, 19.267], [5.797, 4.324, 21.933], [5.692, 7.15, 19.527], [9.296, 2.891, 23.46], [2.298, 0.448, 23.401], [7.55, 6.987, 23.034], [2.297, 2.888, 23.458], [4.22, 2.124, 17.838], [9.335, 9.798, 19.82], [0.551, 8.456, 21.636], [9.295, 5.698, 23.402], [2.302, 9.572, 21.933], [0.406, 9.933, 17.8], [0.764, 4.847, 15.864], [7.057, 2.674, 13.794], [9.35, 9.274, 14.539], [6.034, 8.46, 13.909], [0.188, 4.7, 17.588], [4.894, 2.586, 14.527], [4.01, 9.984, 15.71], [1.104, 3.131, 15.486], [7.582, 9.582, 17.993], [3.556, 3.182, 15.567], [7.543, 3.577, 15.236], [7.162, 5.2, 15.206], [6.464, 6.92, 13.18], [5.528, 9.003, 15.659], [9.145, 8.454, 16.154], [2.85, 8.471, 15.81], [4.97, 4.964, 17.547], [-0.204, 1.973, 15.692], [6.1, 2.869, 16.039], [6.032, 5.84, 16.266], [7.58, 4.467, 17.936]]}, "run_times": ["melt and quench of 2 cells with the learned potential PET-MAD, 64 runs (166 atoms): 2,433 to 7,485 s each on 4 vCPUs (AMD EPYC, Intel Xeon).", "r²SCAN relaxation, 128 runs (166 atoms): 93 to 1,123 s each on 16 vCPUs (AMD EPYC, Intel Xeon).", "HSE06 single point, 4 runs (166 atoms): 483 to 681 s each on 16 vCPUs (AMD EPYC)."]}